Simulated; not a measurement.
{"material": "amorphous Ta₀.₆Al₀.₄O₂.₁ on GaN", "family": "amorphous insulators on GaN and silicon carbide", "design": {"channel": "GaN", "host": "Ta", "guest": "Al", "share": 0.4, "nitrogen": 0}, "what": "one periodic stack of amorphous Ta₀.₆Al₀.₄O₂.₁ and GaN(0001), with two interfaces", "formula": "Al14Ga120Ta22H18N120O85", "method": "Quenched from the melt with the learned potential PET-MAD, and partly relaxed in r²SCAN with the channel's inner planes held. The barriers use this stack's line-up, HSE06 edges for the channel, and dielectric-dependent PBE0 edges for the vibrating glass. The channel is two mirrored halves, whose backs are capped with hydrogen and face each other across a gap.", "check_against_measurements": {"summary": "Barriers for holes were compared with 18 photoemission values from three groups, mostly of simple oxides on GaN. A change of insulator within one group's values was 0.63 eV off, against 1.03 eV for predicting no change, but among the metal oxides alone it was hardly better than predicting no change. Barriers for electrons failed the same check (1.6 eV off, no better than no change), and oxynitrides, the interface's own dipole and the other properties are unchecked.", "properties": {"barrier for holes": {"bar": "missed, with an error in a change of 0.63 eV, where 0.5 was allowed and predicting no change gives 1.03", "least_change_taken_as_resolved": "0.65 eV"}}, "failed": {"barrier for electrons": "an error in a change of 1.63 eV, against a bar of 0.50 and 1.60 for predicting no change"}}, "known_limit": "Against 12 measured cases on GaN and SiC, ten of this method's conduction edges were within about 0.8 eV, as often high as low. MgO's was about 3 eV too low, and that of an oxide of Al and Ti 1.5 eV too high. So a change in the barrier for electrons between insulators was no better than predicting none.", "caveats": ["By our own rule, a cell is partly crystallised if its cations' strongest Bragg peak is over half a perfect crystal's. Glassy ones have 0.15 to 0.4 of it, and some lie between.", "The hybrid's gaps of these glasses can miss those of real films by about 2 eV either way. Silica's is 9.9 eV against a measured 8.9 (Afanas'ev and Stesmans, 2000), and MgO's barriers on GaN are 2.3 eV for holes and 0.1 for electrons, against a measured 1.2 and 2.8 (Supardan and colleagues, 2019)."], "against_photoemission": "This very pair wasn't compared. In the check's Ta₂O₅ on GaN, the insulator's conduction edge over the channel's valence edge is 0.78 eV above one group's measured value, and the barrier for holes is 0.44 eV above one group's measured value. This design may miss by another amount.", "quench_ps": 13.8, "partly_crystallised": false, "strongest_bragg_peak_of_the_cations": 0.178, "barriers_ev": {"electrons": 1.292, "holes": 1.922}, "r2scan_gap_at_one_k_point_ev": 2.306, "largest_force_left_ev_angstrom": 0.346, "structure_from_learned_potential": {"lattice_angstrom": [[9.567, 5.524, 0.0], [-9.567, 5.524, 0.0], [0.0, 0.0, 48.739]], "sites_fractional": [["Ga", 0.9983, 0.5009, 0.5759], ["Ga", 0.1717, 0.8378, 0.5754], ["Ga", 0.0037, 0.0024, 0.5775], ["Ga", 0.1706, 0.3412, 0.5752], ["Ga", 0.3362, 0.6725, 0.5756], ["Ga", 0.3376, 0.1714, 0.5758], ["Ga", 0.5008, 0.5003, 0.5757], ["Ga", 0.6673, 0.8321, 0.5751], ["Ga", 0.5027, 0.0022, 0.5748], ["Ga", 0.6681, 0.3325, 0.5748], ["Ga", 0.8311, 0.6654, 0.5757], ["Ga", 0.8337, 0.1702, 0.5765], ["N", 0.1678, 0.6694, 0.563], ["N", 0.3374, 0.0055, 0.562], ["N", 0.1684, 0.1706, 0.5636], ["N", 0.3379, 0.5063, 0.5622], ["N", 0.5025, 0.8354, 0.5617], ["N", 0.5011, 0.3351, 0.5621], ["N", 0.6659, 0.6664, 0.5617], ["N", 0.837, 0.0023, 0.5643], ["N", 0.6691, 0.1676, 0.5614], ["N", 0.8313, 0.5009, 0.562], ["N", 0.0009, 0.8346, 0.5636], ["N", 0.0006, 0.3341, 0.5627], ["Ga", 0.1669, 0.6669, 0.5228], ["Ga", 0.3343, 0.0011, 0.5223], ["Ga", 0.1669, 0.1671, 0.523], ["Ga", 0.3346, 0.5012, 0.5224], ["Ga", 0.5002, 0.8333, 0.5222], ["Ga", 0.5001, 0.3336, 0.5224], ["Ga", 0.6663, 0.6662, 0.5223], ["Ga", 0.8341, 0.0006, 0.5232], ["Ga", 0.667, 0.1668, 0.5221], ["Ga", 0.8328, 0.5001, 0.5224], ["Ga", 0.9999, 0.8334, 0.523], ["Ga", 0.9997, 0.3333, 0.5227], ["N", 0.0, 0.5, 0.5093], ["N", 0.1667, 0.8333, 0.5093], ["N", 0.0, 0.0, 0.5093], ["N", 0.1667, 0.3333, 0.5093], ["N", 0.3333, 0.6667, 0.5093], ["N", 0.3333, 0.1667, 0.5093], ["N", 0.5, 0.5, 0.5093], ["N", 0.6667, 0.8333, 0.5093], ["N", 0.5, 0.0, 0.5093], ["N", 0.6667, 0.3333, 0.5093], ["N", 0.8333, 0.6667, 0.5093], ["N", 0.8333, 0.1667, 0.5093], ["Ga", 0.0, 0.5, 0.4691], ["Ga", 0.1667, 0.8333, 0.4691], ["Ga", 0.0, 0.0, 0.4691], ["Ga", 0.1667, 0.3333, 0.4691], ["Ga", 0.3333, 0.6667, 0.4691], ["Ga", 0.3333, 0.1667, 0.4691], ["Ga", 0.5, 0.5, 0.4691], ["Ga", 0.6667, 0.8333, 0.4691], ["Ga", 0.5, 0.0, 0.4691], ["Ga", 0.6667, 0.3333, 0.4691], ["Ga", 0.8333, 0.6667, 0.4691], ["Ga", 0.8333, 0.1667, 0.4691], ["N", 0.1667, 0.6667, 0.456], ["N", 0.3333, 1.0, 0.456], ["N", 0.1667, 0.1667, 0.456], ["N", 0.3333, 0.5, 0.456], ["N", 0.5, 0.8333, 0.456], ["N", 0.5, 0.3333, 0.456], ["N", 0.6667, 0.6667, 0.456], ["N", 0.8333, 1.0, 0.456], ["N", 0.6667, 0.1667, 0.456], ["N", 0.8333, 0.5, 0.456], ["N", 0.0, 0.8333, 0.456], ["N", 1.0, 0.3333, 0.456], ["Ga", 0.1667, 0.6667, 0.4158], ["Ga", 0.3333, 1.0, 0.4158], ["Ga", 0.1667, 0.1667, 0.4158], ["Ga", 0.3333, 0.5, 0.4158], ["Ga", 0.5, 0.8333, 0.4158], ["Ga", 0.5, 0.3333, 0.4158], ["Ga", 0.6667, 0.6667, 0.4158], ["Ga", 0.8333, 1.0, 0.4158], ["Ga", 0.6667, 0.1667, 0.4158], ["Ga", 0.8333, 0.5, 0.4158], ["Ga", 0.0, 0.8333, 0.4158], ["Ga", 1.0, 0.3333, 0.4158], ["N", 0.0, 0.5, 0.4027], ["N", 0.1667, 0.8333, 0.4027], ["N", 0.0, 0.0, 0.4027], ["N", 0.1667, 0.3333, 0.4027], ["N", 0.3333, 0.6667, 0.4027], ["N", 0.3333, 0.1667, 0.4027], ["N", 0.5, 0.5, 0.4027], ["N", 0.6667, 0.8333, 0.4027], ["N", 0.5, 0.0, 0.4027], ["N", 0.6667, 0.3333, 0.4027], ["N", 0.8333, 0.6667, 0.4027], ["N", 0.8333, 0.1667, 0.4027], ["Ga", 0.0, 0.5, 0.3625], ["Ga", 0.1667, 0.8333, 0.3625], ["Ga", 0.0, 0.0, 0.3625], ["Ga", 0.1667, 0.3333, 0.3625], ["Ga", 0.3333, 0.6667, 0.3625], ["Ga", 0.3333, 0.1667, 0.3625], ["Ga", 0.5, 0.5, 0.3625], ["Ga", 0.6667, 0.8333, 0.3625], ["Ga", 0.5, 0.0, 0.3625], ["Ga", 0.6667, 0.3333, 0.3625], ["Ga", 0.8333, 0.6667, 0.3625], ["Ga", 0.8333, 0.1667, 0.3625], ["N", 0.1667, 0.6667, 0.3494], ["N", 0.3333, 1.0, 0.3494], ["N", 0.1667, 0.1667, 0.3494], ["N", 0.3333, 0.5, 0.3494], ["N", 0.5, 0.8333, 0.3494], ["N", 0.5, 0.3333, 0.3494], ["N", 0.6667, 0.6667, 0.3494], ["N", 0.8333, 1.0, 0.3494], ["N", 0.6667, 0.1667, 0.3494], ["N", 0.8333, 0.5, 0.3494], ["N", 0.0, 0.8333, 0.3494], ["N", 1.0, 0.3333, 0.3494], ["H", 0.3333, 1.0, 0.3285], ["H", 0.1667, 0.1667, 0.3285], ["H", 0.3333, 0.5, 0.3285], ["H", 0.5, 0.8333, 0.3285], ["H", 0.6667, 0.6667, 0.3285], ["H", 0.6667, 0.1667, 0.3285], ["H", 0.8333, 0.5, 0.3285], ["H", 0.0, 0.8333, 0.3285], ["H", 1.0, 0.3333, 0.3285], ["Ga", 0.9995, 0.4969, 0.0007], ["Ga", 0.1695, 0.8327, 0.0006], ["Ga", 0.0003, 0.9992, 0.9994], ["Ga", 0.1679, 0.3317, 0.999], ["Ga", 0.3332, 0.6691, 0.9987], ["Ga", 0.3307, 0.162, 0.0015], ["Ga", 0.4952, 0.496, 0.9997], ["Ga", 0.6651, 0.8325, 0.0028], ["Ga", 0.502, 0.9984, 0.0027], ["Ga", 0.6612, 0.3288, 0.0004], ["Ga", 0.8308, 0.6634, 0.0011], ["Ga", 0.8312, 0.1713, 0.9965], ["N", 0.1647, 0.6651, 0.0131], ["N", 0.335, 0.9987, 0.0142], ["N", 0.1636, 0.1628, 0.0138], ["N", 0.3337, 0.5022, 0.0126], ["N", 0.5002, 0.8317, 0.015], ["N", 0.4967, 0.333, 0.0132], ["N", 0.6623, 0.6624, 0.0136], ["N", 0.8341, 0.0033, 0.0111], ["N", 0.6688, 0.1679, 0.014], ["N", 0.8298, 0.4963, 0.0128], ["N", 0.9985, 0.8309, 0.0127], ["N", 0.9997, 0.329, 0.0125], ["Ga", 0.1669, 0.6665, 0.053], ["Ga", 0.3337, 1.0, 0.0538], ["Ga", 0.166, 0.1665, 0.0533], ["Ga", 0.3334, 0.5006, 0.0527], ["Ga", 0.4993, 0.8324, 0.054], ["Ga", 0.4998, 0.3337, 0.0533], ["Ga", 0.6654, 0.6653, 0.0536], ["Ga", 0.8343, 0.0021, 0.0524], ["Ga", 0.6681, 0.1671, 0.0534], ["Ga", 0.8329, 0.4992, 0.0531], ["Ga", 0.0001, 0.8335, 0.053], ["Ga", 0.9998, 0.3318, 0.0525], ["N", 0.0, 0.5, 0.0664], ["N", 0.1667, 0.8333, 0.0664], ["N", 0.0, 0.0, 0.0664], ["N", 0.1667, 0.3333, 0.0664], ["N", 0.3333, 0.6667, 0.0664], ["N", 0.3333, 0.1667, 0.0664], ["N", 0.5, 0.5, 0.0664], ["N", 0.6667, 0.8333, 0.0664], ["N", 0.5, 0.0, 0.0664], ["N", 0.6667, 0.3333, 0.0664], ["N", 0.8333, 0.6667, 0.0664], ["N", 0.8333, 0.1667, 0.0664], ["Ga", 0.0, 0.5, 0.1066], ["Ga", 0.1667, 0.8333, 0.1066], ["Ga", 0.0, 0.0, 0.1066], ["Ga", 0.1667, 0.3333, 0.1066], ["Ga", 0.3333, 0.6667, 0.1066], ["Ga", 0.3333, 0.1667, 0.1066], ["Ga", 0.5, 0.5, 0.1066], ["Ga", 0.6667, 0.8333, 0.1066], ["Ga", 0.5, 0.0, 0.1066], ["Ga", 0.6667, 0.3333, 0.1066], ["Ga", 0.8333, 0.6667, 0.1066], ["Ga", 0.8333, 0.1667, 0.1066], ["N", 0.1667, 0.6667, 0.1197], ["N", 0.3333, 1.0, 0.1197], ["N", 0.1667, 0.1667, 0.1197], ["N", 0.3333, 0.5, 0.1197], ["N", 0.5, 0.8333, 0.1197], ["N", 0.5, 0.3333, 0.1197], ["N", 0.6667, 0.6667, 0.1197], ["N", 0.8333, 1.0, 0.1197], ["N", 0.6667, 0.1667, 0.1197], ["N", 0.8333, 0.5, 0.1197], ["N", 0.0, 0.8333, 0.1197], ["N", 1.0, 0.3333, 0.1197], ["Ga", 0.1667, 0.6667, 0.1599], ["Ga", 0.3333, 1.0, 0.1599], ["Ga", 0.1667, 0.1667, 0.1599], ["Ga", 0.3333, 0.5, 0.1599], ["Ga", 0.5, 0.8333, 0.1599], ["Ga", 0.5, 0.3333, 0.1599], ["Ga", 0.6667, 0.6667, 0.1599], ["Ga", 0.8333, 1.0, 0.1599], ["Ga", 0.6667, 0.1667, 0.1599], ["Ga", 0.8333, 0.5, 0.1599], ["Ga", 0.0, 0.8333, 0.1599], ["Ga", 1.0, 0.3333, 0.1599], ["N", 0.0, 0.5, 0.173], ["N", 0.1667, 0.8333, 0.173], ["N", 0.0, 0.0, 0.173], ["N", 0.1667, 0.3333, 0.173], ["N", 0.3333, 0.6667, 0.173], ["N", 0.3333, 0.1667, 0.173], ["N", 0.5, 0.5, 0.173], ["N", 0.6667, 0.8333, 0.173], ["N", 0.5, 0.0, 0.173], ["N", 0.6667, 0.3333, 0.173], ["N", 0.8333, 0.6667, 0.173], ["N", 0.8333, 0.1667, 0.173], ["Ga", 0.0, 0.5, 0.2132], ["Ga", 0.1667, 0.8333, 0.2132], ["Ga", 0.0, 0.0, 0.2132], ["Ga", 0.1667, 0.3333, 0.2132], ["Ga", 0.3333, 0.6667, 0.2132], ["Ga", 0.3333, 0.1667, 0.2132], ["Ga", 0.5, 0.5, 0.2132], ["Ga", 0.6667, 0.8333, 0.2132], ["Ga", 0.5, 0.0, 0.2132], ["Ga", 0.6667, 0.3333, 0.2132], ["Ga", 0.8333, 0.6667, 0.2132], ["Ga", 0.8333, 0.1667, 0.2132], ["N", 0.1667, 0.6667, 0.2263], ["N", 0.3333, 1.0, 0.2263], ["N", 0.1667, 0.1667, 0.2263], ["N", 0.3333, 0.5, 0.2263], ["N", 0.5, 0.8333, 0.2263], ["N", 0.5, 0.3333, 0.2263], ["N", 0.6667, 0.6667, 0.2263], ["N", 0.8333, 1.0, 0.2263], ["N", 0.6667, 0.1667, 0.2263], ["N", 0.8333, 0.5, 0.2263], ["N", 0.0, 0.8333, 0.2263], ["N", 1.0, 0.3333, 0.2263], ["H", 0.3333, 1.0, 0.2472], ["H", 0.1667, 0.1667, 0.2472], ["H", 0.3333, 0.5, 0.2472], ["H", 0.5, 0.8333, 0.2472], ["H", 0.6667, 0.6667, 0.2472], ["H", 0.6667, 0.1667, 0.2472], ["H", 0.8333, 0.5, 0.2472], ["H", 0.0, 0.8333, 0.2472], ["H", 1.0, 0.3333, 0.2472], ["Ta", 0.6137, 0.7659, 0.7331], ["Ta", 0.7252, 0.068, 0.7768], ["Al", 0.9746, 0.4003, 0.7705], ["O", 0.3361, 0.753, 0.8915], ["O", 0.4656, 0.1076, 0.9151], ["Al", 0.8659, 0.9234, 0.6876], ["O", 0.83, 0.4066, 0.758], ["O", 0.071, 0.8481, 0.9127], ["Al", 0.5211, 0.8371, 0.6307], ["O", 0.7734, 0.7651, 0.9135], ["O", 0.485, 0.6678, 0.6516], ["O", 0.2611, 0.1844, 0.9179], ["O", 0.6163, 0.9834, 0.6554], ["O", 0.4242, 0.4098, 0.813], ["O", 0.7332, 0.0425, 0.8138], ["O", 0.6142, 0.2805, 0.9637], ["O", 0.1309, 0.7232, 0.7132], ["O", 0.4117, 0.0483, 0.7189], ["O", 0.8235, 0.5685, 0.8925], ["O", 0.5733, 0.0827, 0.7675], ["O", 0.191, 0.8753, 0.9637], ["Ta", 0.5067, 0.5676, 0.838], ["O", 0.5379, 0.3251, 0.884], ["O", 0.1663, 0.3717, 0.714], ["O", 0.8067, 0.1742, 0.6139], ["O", 0.9881, 0.4788, 0.9639], ["O", 0.7973, 0.3274, 0.6592], ["O", 0.0615, 0.3192, 0.8605], ["O", 0.1353, 0.5225, 0.6559], ["O", 0.1167, 0.8696, 0.6625], ["O", 0.5812, 0.7421, 0.8228], ["Ta", 0.6625, 0.1505, 0.6372], ["Ta", 0.7965, 0.548, 0.747], ["O", 0.3448, 0.0191, 0.8721], ["O", 0.5016, 0.4786, 0.614], ["O", 0.8044, 0.3522, 0.852], ["Ta", 0.7063, 0.4387, 0.8683], ["Ta", 0.1862, 0.2498, 0.6903], ["O", 0.2086, 0.8904, 0.6118], ["Al", 0.0169, 0.6799, 0.8894], ["O", 0.3697, 0.1615, 0.7708], ["Ta", 0.4524, 0.9491, 0.8878], ["O", 0.6072, 0.3271, 0.7016], ["O", 0.3236, 0.4159, 0.7606], ["O", 0.9005, 0.2154, 0.7675], ["Al", 0.5119, 0.3279, 0.6303], ["O", 0.628, 0.4752, 0.6554], ["Al", 0.3266, 0.3129, 0.9475], ["O", 0.5087, 0.1845, 0.656], ["O", 0.8308, 0.5562, 0.709], ["O", 0.81, 0.1939, 0.9587], ["Al", 0.2602, 0.5002, 0.7386], ["O", 0.0069, 0.4337, 0.8063], ["O", 0.9694, 0.682, 0.7596], ["Al", 0.1415, 0.7117, 0.7495], ["Al", 0.5045, 0.8335, 0.9472], ["Al", 0.9621, 0.4759, 0.6452], ["O", 0.1329, 0.5377, 0.7546], ["Ta", 0.8986, 0.8698, 0.8843], ["O", 0.3529, 0.7114, 0.9631], ["Ta", 0.1552, 0.9865, 0.9415], ["O", 0.2914, 0.432, 0.9062], ["O", 0.7121, 0.8888, 0.7057], ["O", 0.7876, 0.7928, 0.6616], ["O", 0.7927, 0.8987, 0.8588], ["O", 0.5744, 0.9604, 0.9187], ["Al", 0.3971, 0.0267, 0.7557], ["Ta", 0.4325, 0.1798, 0.6935], ["Ta", 0.4279, 0.3484, 0.7769], ["O", 0.6444, 0.8027, 0.6128], ["O", 0.1967, 0.397, 0.6113], ["Ta", 0.1861, 0.013, 0.6339], ["O", 0.7864, 0.6558, 0.9641], ["O", 0.4964, 0.4797, 0.9566], ["O", 0.9464, 0.8461, 0.7066], ["O", 0.6653, 0.5295, 0.8407], ["O", 0.2855, 0.3843, 0.6633], ["Ta", 0.9507, 0.3885, 0.9303], ["O", 0.035, 0.5526, 0.9101], ["O", 0.2011, 0.3354, 0.9631], ["O", 0.9799, 0.7886, 0.8651], ["O", 0.2808, 0.8559, 0.7629], ["O", 0.5546, 0.6133, 0.8767], ["O", 0.6464, 0.8084, 0.9639], ["O", 0.0405, 0.0151, 0.6159], ["O", 0.9698, 0.5016, 0.6113], ["Ta", 0.6546, 0.6669, 0.943], ["O", 0.012, 0.0584, 0.8938], ["Ta", 0.6634, 0.6585, 0.6373], ["O", 0.3421, 0.1848, 0.6152], ["Ta", 0.1403, 0.2524, 0.8883], ["O", 0.2634, 0.1347, 0.6681], ["O", 0.5198, 0.987, 0.6119], ["Ta", 0.6283, 0.1574, 0.9402], ["O", 0.0019, 0.0999, 0.6843], ["O", 0.0136, 0.9869, 0.9607], ["O", 0.0329, 0.2897, 0.9169], ["O", 0.5037, 0.6941, 0.923], ["O", 0.628, 0.2892, 0.6116], ["Al", 0.3706, 0.1743, 0.8888], ["Ta", 0.2854, 0.5237, 0.6391], ["O", 0.3371, 0.5534, 0.8522], ["Ta", 0.0111, 0.7398, 0.6895], ["O", 0.534, 0.9933, 0.9658], ["Al", 0.669, 0.9117, 0.8389], ["O", 0.6916, 0.6586, 0.739], ["O", 0.614, 0.445, 0.7681], ["O", 0.4191, 0.6554, 0.7298], ["O", 0.7936, 0.6675, 0.6124], ["O", 0.3258, 0.2482, 0.7135], ["O", 0.0629, 0.6044, 0.8584], ["O", 0.5659, 0.9543, 0.8596], ["O", 0.6783, 0.89, 0.7634], ["O", 0.3536, 0.6947, 0.614], ["Al", 0.7426, 0.4427, 0.678], ["O", 0.3154, 0.1594, 0.9639], ["Ta", 0.3906, 0.6086, 0.8911], ["Ta", 0.9965, 0.4317, 0.844], ["O", 0.2724, 0.2351, 0.868], ["O", 0.9153, 0.5859, 0.6635], ["O", 0.7649, 0.294, 0.9145]]}, "structure_after_r2scan": {"lattice_angstrom": [[9.567, 5.524, 0.0], [-9.567, 5.524, 0.0], [0.0, 0.0, 48.739]], "sites_fractional": [["Ga", 0.9969, 0.4977, 0.5756], ["Ga", 0.1705, 0.835, 0.5751], ["Ga", 0.0029, 0.9996, 0.5772], ["Ga", 0.1693, 0.3384, 0.575], ["Ga", 0.3347, 0.6691, 0.5756], ["Ga", 0.336, 0.1681, 0.5759], ["Ga", 0.4996, 0.4967, 0.5754], ["Ga", 0.6658, 0.8286, 0.575], ["Ga", 0.5018, 0.9993, 0.5747], ["Ga", 0.6668, 0.3289, 0.575], ["Ga", 0.8299, 0.6629, 0.5753], ["Ga", 0.833, 0.1676, 0.5766], ["N", 0.1667, 0.6665, 0.563], ["N", 0.3365, 0.0029, 0.5621], ["N", 0.1678, 0.1682, 0.5636], ["N", 0.3369, 0.5036, 0.5622], ["N", 0.5013, 0.8324, 0.5618], ["N", 0.5001, 0.3316, 0.5621], ["N", 0.6645, 0.6636, 0.5616], ["N", 0.8356, 0.9992, 0.5644], ["N", 0.6684, 0.1648, 0.5616], ["N", 0.8298, 0.4979, 0.562], ["N", 0.9999, 0.832, 0.5635], ["N", 0.9996, 0.3312, 0.5625], ["Ga", 0.1667, 0.6665, 0.5227], ["Ga", 0.3343, 0.001, 0.5223], ["Ga", 0.1669, 0.167, 0.5229], ["Ga", 0.3344, 0.5011, 0.5224], ["Ga", 0.5001, 0.8331, 0.5222], ["Ga", 0.5001, 0.3332, 0.5224], ["Ga", 0.6661, 0.666, 0.5222], ["Ga", 0.8339, 0.0003, 0.5233], ["Ga", 0.6671, 0.1665, 0.5222], ["Ga", 0.8325, 0.4997, 0.5224], ["Ga", 0.9998, 0.8331, 0.5229], ["Ga", 0.9995, 0.3328, 0.5226], ["N", 0.0, 0.5, 0.5093], ["N", 0.1667, 0.8333, 0.5093], ["N", 0.0, 0.0, 0.5093], ["N", 0.1667, 0.3333, 0.5093], ["N", 0.3333, 0.6667, 0.5093], ["N", 0.3333, 0.1667, 0.5093], ["N", 0.5, 0.5, 0.5093], ["N", 0.6667, 0.8333, 0.5093], ["N", 0.5, 0.0, 0.5093], ["N", 0.6667, 0.3333, 0.5093], ["N", 0.8333, 0.6667, 0.5093], ["N", 0.8333, 0.1667, 0.5093], ["Ga", 0.0, 0.5, 0.4691], ["Ga", 0.1667, 0.8333, 0.4691], ["Ga", 0.0, 0.0, 0.4691], ["Ga", 0.1667, 0.3333, 0.4691], ["Ga", 0.3333, 0.6667, 0.4691], ["Ga", 0.3333, 0.1667, 0.4691], ["Ga", 0.5, 0.5, 0.4691], ["Ga", 0.6667, 0.8333, 0.4691], ["Ga", 0.5, 0.0, 0.4691], ["Ga", 0.6667, 0.3333, 0.4691], ["Ga", 0.8333, 0.6667, 0.4691], ["Ga", 0.8333, 0.1667, 0.4691], ["N", 0.1667, 0.6667, 0.456], ["N", 0.3333, 1.0, 0.456], ["N", 0.1667, 0.1667, 0.456], ["N", 0.3333, 0.5, 0.456], ["N", 0.5, 0.8333, 0.456], ["N", 0.5, 0.3333, 0.456], ["N", 0.6667, 0.6667, 0.456], ["N", 0.8333, 1.0, 0.456], ["N", 0.6667, 0.1667, 0.456], ["N", 0.8333, 0.5, 0.456], ["N", 0.0, 0.8333, 0.456], ["N", 1.0, 0.3333, 0.456], ["Ga", 0.1667, 0.6667, 0.4158], ["Ga", 0.3333, 1.0, 0.4158], ["Ga", 0.1667, 0.1667, 0.4158], ["Ga", 0.3333, 0.5, 0.4158], ["Ga", 0.5, 0.8333, 0.4158], ["Ga", 0.5, 0.3333, 0.4158], ["Ga", 0.6667, 0.6667, 0.4158], ["Ga", 0.8333, 1.0, 0.4158], ["Ga", 0.6667, 0.1667, 0.4158], ["Ga", 0.8333, 0.5, 0.4158], ["Ga", 0.0, 0.8333, 0.4158], ["Ga", 1.0, 0.3333, 0.4158], ["N", 0.0, 0.5, 0.4027], ["N", 0.1667, 0.8333, 0.4027], ["N", 0.0, 0.0, 0.4027], ["N", 0.1667, 0.3333, 0.4027], ["N", 0.3333, 0.6667, 0.4027], ["N", 0.3333, 0.1667, 0.4027], ["N", 0.5, 0.5, 0.4027], ["N", 0.6667, 0.8333, 0.4027], ["N", 0.5, 0.0, 0.4027], ["N", 0.6667, 0.3333, 0.4027], ["N", 0.8333, 0.6667, 0.4027], ["N", 0.8333, 0.1667, 0.4027], ["Ga", 0.0, 0.5, 0.3625], ["Ga", 0.1667, 0.8333, 0.3625], ["Ga", 0.0, 0.0, 0.3625], ["Ga", 0.1667, 0.3333, 0.3625], ["Ga", 0.3333, 0.6667, 0.3625], ["Ga", 0.3333, 0.1667, 0.3625], ["Ga", 0.5, 0.5, 0.3625], ["Ga", 0.6667, 0.8333, 0.3625], ["Ga", 0.5, 0.0, 0.3625], ["Ga", 0.6667, 0.3333, 0.3625], ["Ga", 0.8333, 0.6667, 0.3625], ["Ga", 0.8333, 0.1667, 0.3625], ["N", 0.1667, 0.6667, 0.3494], ["N", 0.3333, 1.0, 0.3494], ["N", 0.1667, 0.1667, 0.3494], ["N", 0.3333, 0.5, 0.3494], ["N", 0.5, 0.8333, 0.3494], ["N", 0.5, 0.3333, 0.3494], ["N", 0.6667, 0.6667, 0.3494], ["N", 0.8333, 1.0, 0.3494], ["N", 0.6667, 0.1667, 0.3494], ["N", 0.8333, 0.5, 0.3494], ["N", 0.0, 0.8333, 0.3494], ["N", 1.0, 0.3333, 0.3494], ["H", 0.3333, 1.0, 0.3285], ["H", 0.1667, 0.1667, 0.3285], ["H", 0.3333, 0.5, 0.3285], ["H", 0.5, 0.8333, 0.3285], ["H", 0.6667, 0.6667, 0.3285], ["H", 0.6667, 0.1667, 0.3285], ["H", 0.8333, 0.5, 0.3285], ["H", 0.0, 0.8333, 0.3285], ["H", 1.0, 0.3333, 0.3285], ["Ga", 0.9993, 0.4996, 0.9997], ["Ga", 0.1701, 0.8381, 0.0004], ["Ga", 0.9987, 0.0024, 0.0014], ["Ga", 0.1624, 0.3345, 0.9983], ["Ga", 0.333, 0.6717, 0.9983], ["Ga", 0.3314, 0.1714, 0.0009], ["Ga", 0.4952, 0.4992, 0.9989], ["Ga", 0.6651, 0.8338, 0.0026], ["Ga", 0.5026, 0.0008, 0.0027], ["Ga", 0.6617, 0.3307, 0.0004], ["Ga", 0.83, 0.6655, 0.0011], ["Ga", 0.8314, 0.1714, 0.9977], ["N", 0.1647, 0.6687, 0.0125], ["N", 0.3368, 0.0061, 0.0136], ["N", 0.1639, 0.1694, 0.0139], ["N", 0.3314, 0.5023, 0.0118], ["N", 0.5, 0.8333, 0.0148], ["N", 0.4991, 0.3376, 0.0131], ["N", 0.6617, 0.6644, 0.0136], ["N", 0.8316, 0.004, 0.0123], ["N", 0.669, 0.17, 0.0141], ["N", 0.8304, 0.4985, 0.0124], ["N", 0.9981, 0.8328, 0.013], ["N", 0.9977, 0.3324, 0.0129], ["Ga", 0.1667, 0.6667, 0.0528], ["Ga", 0.3339, 0.0011, 0.0535], ["Ga", 0.1665, 0.1679, 0.0534], ["Ga", 0.3331, 0.5004, 0.0523], ["Ga", 0.4992, 0.8325, 0.054], ["Ga", 0.5, 0.3343, 0.0533], ["Ga", 0.6652, 0.6655, 0.0536], ["Ga", 0.8333, 0.0018, 0.053], ["Ga", 0.668, 0.1674, 0.0535], ["Ga", 0.8332, 0.4993, 0.0529], ["Ga", 1.0, 0.8332, 0.0532], ["Ga", 0.9998, 0.3326, 0.0527], ["N", 0.0, 0.5, 0.0664], ["N", 0.1667, 0.8333, 0.0664], ["N", 0.0, 0.0, 0.0664], ["N", 0.1667, 0.3333, 0.0664], ["N", 0.3333, 0.6667, 0.0664], ["N", 0.3333, 0.1667, 0.0664], ["N", 0.5, 0.5, 0.0664], ["N", 0.6667, 0.8333, 0.0664], ["N", 0.5, 0.0, 0.0664], ["N", 0.6667, 0.3333, 0.0664], ["N", 0.8333, 0.6667, 0.0664], ["N", 0.8333, 0.1667, 0.0664], ["Ga", 0.0, 0.5, 0.1066], ["Ga", 0.1667, 0.8333, 0.1066], ["Ga", 0.0, 0.0, 0.1066], ["Ga", 0.1667, 0.3333, 0.1066], ["Ga", 0.3333, 0.6667, 0.1066], ["Ga", 0.3333, 0.1667, 0.1066], ["Ga", 0.5, 0.5, 0.1066], ["Ga", 0.6667, 0.8333, 0.1066], ["Ga", 0.5, 0.0, 0.1066], ["Ga", 0.6667, 0.3333, 0.1066], ["Ga", 0.8333, 0.6667, 0.1066], ["Ga", 0.8333, 0.1667, 0.1066], ["N", 0.1667, 0.6667, 0.1197], ["N", 0.3333, 1.0, 0.1197], ["N", 0.1667, 0.1667, 0.1197], ["N", 0.3333, 0.5, 0.1197], ["N", 0.5, 0.8333, 0.1197], ["N", 0.5, 0.3333, 0.1197], ["N", 0.6667, 0.6667, 0.1197], ["N", 0.8333, 1.0, 0.1197], ["N", 0.6667, 0.1667, 0.1197], ["N", 0.8333, 0.5, 0.1197], ["N", 0.0, 0.8333, 0.1197], ["N", 1.0, 0.3333, 0.1197], ["Ga", 0.1667, 0.6667, 0.1599], ["Ga", 0.3333, 1.0, 0.1599], ["Ga", 0.1667, 0.1667, 0.1599], ["Ga", 0.3333, 0.5, 0.1599], ["Ga", 0.5, 0.8333, 0.1599], ["Ga", 0.5, 0.3333, 0.1599], ["Ga", 0.6667, 0.6667, 0.1599], ["Ga", 0.8333, 1.0, 0.1599], ["Ga", 0.6667, 0.1667, 0.1599], ["Ga", 0.8333, 0.5, 0.1599], ["Ga", 0.0, 0.8333, 0.1599], ["Ga", 1.0, 0.3333, 0.1599], ["N", 0.0, 0.5, 0.173], ["N", 0.1667, 0.8333, 0.173], ["N", 0.0, 0.0, 0.173], ["N", 0.1667, 0.3333, 0.173], ["N", 0.3333, 0.6667, 0.173], ["N", 0.3333, 0.1667, 0.173], ["N", 0.5, 0.5, 0.173], ["N", 0.6667, 0.8333, 0.173], ["N", 0.5, 0.0, 0.173], ["N", 0.6667, 0.3333, 0.173], ["N", 0.8333, 0.6667, 0.173], ["N", 0.8333, 0.1667, 0.173], ["Ga", 0.0, 0.5, 0.2132], ["Ga", 0.1667, 0.8333, 0.2132], ["Ga", 0.0, 0.0, 0.2132], ["Ga", 0.1667, 0.3333, 0.2132], ["Ga", 0.3333, 0.6667, 0.2132], ["Ga", 0.3333, 0.1667, 0.2132], ["Ga", 0.5, 0.5, 0.2132], ["Ga", 0.6667, 0.8333, 0.2132], ["Ga", 0.5, 0.0, 0.2132], ["Ga", 0.6667, 0.3333, 0.2132], ["Ga", 0.8333, 0.6667, 0.2132], ["Ga", 0.8333, 0.1667, 0.2132], ["N", 0.1667, 0.6667, 0.2263], ["N", 0.3333, 1.0, 0.2263], ["N", 0.1667, 0.1667, 0.2263], ["N", 0.3333, 0.5, 0.2263], ["N", 0.5, 0.8333, 0.2263], ["N", 0.5, 0.3333, 0.2263], ["N", 0.6667, 0.6667, 0.2263], ["N", 0.8333, 1.0, 0.2263], ["N", 0.6667, 0.1667, 0.2263], ["N", 0.8333, 0.5, 0.2263], ["N", 0.0, 0.8333, 0.2263], ["N", 1.0, 0.3333, 0.2263], ["H", 0.3333, 1.0, 0.2472], ["H", 0.1667, 0.1667, 0.2472], ["H", 0.3333, 0.5, 0.2472], ["H", 0.5, 0.8333, 0.2472], ["H", 0.6667, 0.6667, 0.2472], ["H", 0.6667, 0.1667, 0.2472], ["H", 0.8333, 0.5, 0.2472], ["H", 0.0, 0.8333, 0.2472], ["H", 1.0, 0.3333, 0.2472], ["Ta", 0.589, 0.7358, 0.73], ["Ta", 0.6951, 0.0218, 0.7779], ["Al", 0.9403, 0.3569, 0.7657], ["O", 0.3287, 0.7482, 0.8922], ["O", 0.4616, 0.0931, 0.9177], ["Al", 0.856, 0.9077, 0.6879], ["O", 0.8032, 0.3696, 0.7511], ["O", 0.0535, 0.888, 0.9162], ["Al", 0.5161, 0.8281, 0.6307], ["O", 0.7727, 0.7445, 0.9119], ["O", 0.4805, 0.6577, 0.6515], ["O", 0.2497, 0.1746, 0.9161], ["O", 0.6108, 0.9734, 0.6552], ["O", 0.3973, 0.3775, 0.8125], ["O", 0.7177, 0.987, 0.8141], ["O", 0.6201, 0.2794, 0.9636], ["O", 0.1145, 0.702, 0.7126], ["O", 0.4052, 0.0376, 0.7201], ["O", 0.8338, 0.5465, 0.8892], ["O", 0.5426, 0.0409, 0.7713], ["O", 0.1957, 0.894, 0.9642], ["Ta", 0.469, 0.5124, 0.8422], ["O", 0.5484, 0.3236, 0.8946], ["O", 0.1468, 0.3476, 0.7134], ["O", 0.8032, 0.1663, 0.614], ["O", 0.992, 0.4771, 0.9627], ["O", 0.7933, 0.3183, 0.6594], ["O", 0.0477, 0.276, 0.8544], ["O", 0.1304, 0.516, 0.6561], ["O", 0.108, 0.8596, 0.6623], ["O", 0.5556, 0.6876, 0.8271], ["Ta", 0.6584, 0.1414, 0.6372], ["Ta", 0.7683, 0.5143, 0.7443], ["O", 0.3809, 0.0371, 0.8709], ["O", 0.4987, 0.4703, 0.6136], ["O", 0.7698, 0.2955, 0.8526], ["Ta", 0.6944, 0.3999, 0.8711], ["Ta", 0.1774, 0.2342, 0.6895], ["O", 0.2055, 0.8832, 0.6118], ["Al", 0.0168, 0.6155, 0.883], ["O", 0.3485, 0.1384, 0.7703], ["Ta", 0.4609, 0.9396, 0.8877], ["O", 0.6034, 0.3203, 0.7026], ["O", 0.3058, 0.3977, 0.7599], ["O", 0.8618, 0.1701, 0.765], ["Al", 0.5061, 0.3174, 0.6305], ["O", 0.6199, 0.4633, 0.6552], ["Al", 0.3064, 0.338, 0.9444], ["O", 0.5059, 0.1763, 0.6566], ["O", 0.8211, 0.5485, 0.7068], ["O", 0.8228, 0.1921, 0.9592], ["Al", 0.2397, 0.4785, 0.7377], ["O", 0.9594, 0.376, 0.8021], ["O", 0.9378, 0.6443, 0.7587], ["Al", 0.1136, 0.6822, 0.7489], ["Al", 0.5124, 0.8361, 0.9474], ["Al", 0.9571, 0.4668, 0.6449], ["O", 0.1046, 0.5066, 0.7532], ["Ta", 0.9209, 0.8421, 0.8844], ["O", 0.3568, 0.7173, 0.9628], ["Ta", 0.1531, 0.0097, 0.9446], ["O", 0.2917, 0.4215, 0.9117], ["O", 0.6975, 0.8692, 0.7046], ["O", 0.7828, 0.7776, 0.6618], ["O", 0.7967, 0.8443, 0.8579], ["O", 0.585, 0.9618, 0.9187], ["Al", 0.3752, 0.0011, 0.7566], ["Ta", 0.4285, 0.1701, 0.6946], ["Ta", 0.4066, 0.3251, 0.776], ["O", 0.6392, 0.7936, 0.6126], ["O", 0.1932, 0.3906, 0.6113], ["Ta", 0.181, 0.0034, 0.6339], ["O", 0.7838, 0.6531, 0.9642], ["O", 0.4872, 0.4884, 0.9573], ["O", 0.9391, 0.8347, 0.7072], ["O", 0.6269, 0.4708, 0.8448], ["O", 0.276, 0.3727, 0.6631], ["Ta", 0.9699, 0.3616, 0.933], ["O", 0.0486, 0.5174, 0.9081], ["O", 0.1667, 0.3456, 0.9607], ["O", 0.0233, 0.7688, 0.8688], ["O", 0.2503, 0.83, 0.7622], ["O", 0.5321, 0.5839, 0.88], ["O", 0.6548, 0.8131, 0.9634], ["O", 0.0384, 0.0083, 0.6156], ["O", 0.965, 0.4874, 0.611], ["Ta", 0.6564, 0.6668, 0.9423], ["O", 0.0244, 0.0436, 0.8807], ["Ta", 0.6581, 0.6479, 0.6368], ["O", 0.3383, 0.1769, 0.6152], ["Ta", 0.1408, 0.2325, 0.8839], ["O", 0.261, 0.1243, 0.6684], ["O", 0.5164, 0.9801, 0.6119], ["Ta", 0.6324, 0.1565, 0.94], ["O", 0.9938, 0.0831, 0.6832], ["O", 0.0084, 0.0057, 0.9635], ["O", 0.0296, 0.2524, 0.9123], ["O", 0.5059, 0.6981, 0.9231], ["O", 0.6231, 0.2796, 0.6116], ["Al", 0.3802, 0.1724, 0.8917], ["Ta", 0.2796, 0.5158, 0.6392], ["O", 0.3076, 0.5166, 0.8573], ["Ta", 0.9996, 0.7271, 0.6891], ["O", 0.5472, 0.9971, 0.9662], ["Al", 0.6661, 0.8614, 0.8408], ["O", 0.6614, 0.6229, 0.7348], ["O", 0.5949, 0.4213, 0.7679], ["O", 0.3933, 0.6325, 0.727], ["O", 0.7896, 0.6597, 0.612], ["O", 0.3222, 0.2412, 0.7132], ["O", 0.0388, 0.541, 0.8524], ["O", 0.5703, 0.9167, 0.8619], ["O", 0.6449, 0.8488, 0.7618], ["O", 0.3495, 0.6875, 0.6141], ["Al", 0.7357, 0.4325, 0.6772], ["O", 0.3078, 0.1938, 0.9639], ["Ta", 0.3784, 0.5944, 0.894], ["Ta", 0.9554, 0.3642, 0.8395], ["O", 0.3126, 0.2628, 0.8682], ["O", 0.9076, 0.5767, 0.6619], ["O", 0.7843, 0.2878, 0.916]]}, "definitions": "The barrier for holes is the channel's valence edge less the insulator's, and that for electrons is the insulator's conduction edge less the channel's. By our own rule, the glass's valence edge passes over one filled level for every 20 anions, which in oxides usually puts it 0.2 to 0.7 eV under the highest, and with nitrogen can put it further. Its conduction edge passes over up to as many empty levels that are spread over fewer than ten atoms.", "run_times": ["r²SCAN and HSE06 on the channel's crystal (4 atoms): 11 s on 16 vCPUs (Intel Xeon).", "melt, quench and vibrations of the glass with PET-MAD, 6 runs (105 atoms): 1,544 to 1,998 s each on 4 vCPUs (AMD EPYC, Intel Xeon).", "r²SCAN relaxation of the glass in the DFT code, 6 runs (105 atoms): 143 to 488 s each on 16 vCPUs (AMD EPYC).", "levels of the glass in the DFT code, once with HSE06 and twice with dielectric-dependent PBE0, 6 runs (105 atoms): 181 to 343 s each on 16 vCPUs (AMD EPYC).", "melt and quench of the insulator on the channel with PET-MAD, 10 runs (289 atoms): 685 to 1,797 s each on 16 vCPUs (AMD EPYC, Intel Xeon).", "r²SCAN relaxation of the stack in the DFT code, 10 runs (379 atoms): 431 to 645 s each on 16 vCPUs (AMD EPYC, Intel Xeon)."]}